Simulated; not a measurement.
{"formula": "CaAcPuO6", "space_group": "P-31c", "property": "relaxed structure and formation energy", "method": {"name": "r²SCAN", "program": "dft", "known_error": "On compounds of Pa to Cm in our tests, with or without rVV10, it missed over 50 measured formation enthalpies by 0.07 to 0.08 eV per atom and 147 volumes by 2.2% on average."}, "notes": ["A learned potential took the relaxation's first steps, and DFT finished it. No distortion of lower symmetry was looked for, except any that an order of spins or orbitals brings, so the crystal may be unstable against one.", "The values with spin–orbit coupling rest on a further run, with no atom moved and the spins started along c. All the others leave it out. With Pa to Cm we haven't tested the coupling's effect on the formation energy against measurement, and it can differ much between functionals and between programs.", "The hull is built from a list of measured and predicted phases of these elements, in the same method. Most of those were relaxed by a learned potential and then loosely by DFT, which in a few left the potential's cell as it was.", "In our tests the cohesive energies of Th to Cm missed by up to 1 eV per atom.", "The density takes Pu's mass number as 244.", "The formation energy is relative to fcc Ca, fcc Ac, distorted δ-Pu (not its usual form, antiferromagnetic in r²SCAN, unlike the real metal) and O₂ molecules.", "Our list of phases has no other structure of this formula, so none was compared.", "A partly filled 5f shell has several states in r²SCAN, and a calculation can end in one that is up to 0.1 eV per atom above the lowest, with another gap and another ranking of the magnetic orders.", "The moments on plutonium are the spins alone, without the orbital moment, which opposes the spin and is usually as large or larger. The real moments on plutonium, and their order, may be quite different, or they may vanish.", "Actinium and plutonium have no stable isotopes, so this crystal is radioactive.", "With spin–orbit coupling a gap in r²SCAN is usually too narrow, so it needn't be nearer the real one than the gap without.", "r²SCAN can choose the wrong magnetic order, or give one to a crystal that really has none."], "caution": "Some of these results are doubtful; see the notes after them.", "structure": {"cell": {"a": 5.776, "c": 10.197}, "sites": [["Ca", "2c", "1/3", "2/3", 0.25], ["Ac", "2b", 0, 0, 0], ["Pu", "2d", "2/3", "1/3", 0.25], ["O", "12i", 0.0419, 0.3813, 0.6413]], "relaxed_in": "r²SCAN", "before_relaxation": {"source": "a calculated one from the Alexandria database", "space_group": "P-31c", "cell": {"a": 5.816, "c": 10.257}, "sites": [["Ca", "2c", "1/3", "2/3", 0.25], ["Ac", "2b", 0, 0, 0], ["Pu", "2d", "2/3", "1/3", 0.25], ["O", "12i", 0.0422, 0.3797, 0.6409]]}}, "values": {"formation_energy_eV_per_atom": -3.034, "energy_above_hull_meV_per_atom": 2, "cohesive_energy_eV_per_atom": 5.91, "band_gap_eV": 2.08, "gap_is_direct": true, "least_direct_gap_eV": 2.08, "density_g_per_cm3": 6.84, "volume_Å3_per_atom": 16.37, "magnetic_order": "antiferromagnetic", "kind_of_order_is_decided_in_this_method": false, "net_moment_μB_per_formula_unit": 0.0, "formation_energy_with_spin_orbit_eV_per_atom": -3.106, "band_gap_with_spin_orbit_eV": 1.6, "dimensions_of_bonding": 3, "is_polar": false, "nearest_neighbours_Å": {"Pu–O": 2.0, "Ca–O": 2.32, "Ac–O": 2.54}, "neighbours": {"Ca": "6 O at 2.32 Å [CaO₆ octahedron, angles 72 to 99°]", "Ac": "6 O at 2.54 Å [AcO₆ octahedron]", "Pu": "6 O at 2.00 Å [PuO₆ octahedron]", "O": "1 Pu at 2.00 Å, 1 Ca at 2.32 Å and 1 Ac at 2.54 Å"}, "shortest_distances_of_other_pairs_Å": {"Ca–Pu": 3.33}, "lowest_mixture_of_other_formulas": [{"formula": "Ca2PuO5", "space_group": "P2_1/c", "share_of_atoms": 0.444, "formation_energy_eV_per_atom": -3.094, "structure_is_by_analogy": true}, {"formula": "Ac3PuO7", "space_group": "Cmcm", "share_of_atoms": 0.306, "formation_energy_eV_per_atom": -3.562, "structure_is_from": "Alexandria"}, {"formula": "AcPuO4", "space_group": "C2/c", "share_of_atoms": 0.167, "formation_energy_eV_per_atom": -3.421, "structure_is_from": "our own calculations"}, {"formula": "O2", "space_group": "C2/m", "share_of_atoms": 0.083, "formation_energy_eV_per_atom": -0.028, "structure_is_from": "the Materials Project"}], "energy_above_that_mixture_meV_per_atom": 2}, "notes_on_the_results": {"notes": ["The lowest orders that were compared lie within 1 meV per magnetic atom of each other, so in this method the crystal would order only below about 10 K, if at all, unless other pairs of spins couple more strongly.", "Through its 6 O, Ca shares edges with 3 Pu, and corners with 6 Ac. Through its 6 O, Ac shares corners with 6 Ca and 6 Pu. Through its 6 O, Pu shares edges with 3 Ca, and corners with 6 Ac.", "The magnetic order is undecided, since the lowest states are too close to rank with confidence.", "The gap depends on the order: in r²SCAN and on the same k-points, another state, with a net moment of 1.0 μB per formula unit, has a gap that is 0.06 eV narrower.", "The band gap is direct, at Γ. The conduction bands are as low at M, to within 0.01 eV. r²SCAN puts the filled 5f levels of plutonium too high and the empty ones too low, so the real gap may be much wider than r²SCAN's, as it was by 1.5 to 2 eV in our tests of three dioxides."]}, "run_times": {"relaxation_and_ground_state": ["The learned potential PET-OMat, first guess at the structure, which DFT may not use (18 atoms): 12 s on 4 vCPUs (AMD EPYC).", "r²SCAN single point, 5 runs (18 atoms): from 22 s (48 k-points, light settings) to 80 s (48 k-points, spin-polarised, light settings) on 4 vCPUs (Intel Xeon), summing to 4.7 min.", "r²SCAN single point, 12 runs (spin-polarised): from 24 s to 5.4 min (both of those: 36 atoms, 32 k-points, light settings) on 16 vCPUs, summing to 18 min.", "r²SCAN relaxation (18 atoms, 48 k-points, spin-polarised, 5 steps): 57 s on 16 vCPUs (Intel Xeon).", "r²SCAN single point with band energies, 2 runs (18 atoms, 196 k-points, spin-polarised): 76 s (bands at 39 k-points) and 79 s (bands at 21 k-points) on 16 vCPUs (Intel Xeon).", "r²SCAN single point with band energies (18 atoms, 32 k-points, bands at 9 k-points, spin-polarised): 87 s on 4 vCPUs (Intel Xeon).", "r²SCAN+SOC single point with band energies, 2 runs (18 atoms, 32 k-points): 2.6 min (bands at 9 k-points) and 11 min (with a search for the band edges over many further k-points) on 16 vCPUs (Intel Xeon).", "Together these used 9.6 vCPU-hours."]}}